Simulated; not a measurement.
{"formula": "LuN", "space_group": "Fm-3m", "property": "elastic stiffness", "method": {"name": "r²SCAN, from the stresses under strains of about 1% with the atoms relaxed, at 0 K", "program": "dft", "known_error": "In our tests of r²SCAN on semiconductors and insulators without moments, the bulk modulus was typically 6% from the measured one (167 crystals), and the shear modulus 4%, mostly too high (57)."}, "notes": ["The constants are the independent ones, in Voigt's notation.", "The first three moduli are a polycrystal's, as Hill's means of Reuss's and Voigt's bounds, and they give the sound speeds and the Debye temperature. The hydrostatic bulk modulus is a single crystal's, in the limit of zero pressure. The minimum conductivity is Cahill's estimate of what vibrations alone would carry in the same solid fully disordered, at high temperature, and isn't the crystal's.", "An elastically stable crystal can still have unstable vibrations."], "caution": "The crystal's structure or ground state is in some doubt; see the notes after the results.", "values": {"bulk_modulus_GPa": 186, "shear_modulus_GPa": 155, "young_modulus_GPa": 364, "poisson_ratio": 0.17, "elastically_stable": true, "elastic_constants_GPa": {"C11": 391, "C12": 83.4, "C44": 155}, "density_g_per_cm3": 11.8, "hydrostatic_bulk_modulus_GPa": 186, "bulk_modulus_bounds_GPa": [186, 186], "shear_modulus_bounds_GPa": [155, 155], "universal_anisotropy_index": 0.0, "bulk_over_shear_modulus": 1.2, "young_moduli_along_x_y_z_GPa": [362, 362, 362], "linear_compressibilities_along_x_y_z_per_TPa": [1.79, 1.79, 1.79], "longitudinal_sound_speed_km_per_s": 5.77, "transverse_sound_speed_km_per_s": 3.62, "mean_sound_speed_km_per_s": 3.99, "debye_temperature_K": 501, "minimum_lattice_thermal_conductivity_W_per_m_K": 1.3}, "measured": ["Measured: density 11.6 g/cm³ (cubic, 298 K).", "Measured: density 11.6 g/cm³."], "structure": {"cell": {"a": 4.737}, "sites": [["Lu", "4a", 0, 0, 0], ["N", "4b", 0.5, 0.5, 0.5]], "relaxed_in": "r²SCAN", "starting_structure": "a measured one from the Crystallography Open Database"}, "ground_state": {"method": "r²SCAN", "program": "dft", "energy_above_hull_meV_per_atom": 0, "magnetic_order": "none"}, "notes_on_the_results": {"notes": ["The remaining notes are on the crystal's structure and ground state.", "In r²SCAN, a gap as narrow as this crystal's is often half the real one, or less."]}, "run_times": {"this_property": ["r²SCAN relaxation in a fixed cell for the elastic constants, 2 runs (2 atoms, 24×24×24 k-mesh, 1 step): 14 to 15 s each on 16 vCPUs (AMD EPYC)."]}}